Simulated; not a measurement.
{"formula": "C16H18BrNO2", "space_group": "P2_1", "property": "Bader charges", "method": {"name": "r²SCAN+rVV10, with Bader's analysis of the density", "program": "our DFT code", "known_error": "In our tests on over 100 crystals, our DFT code's and VASP's mean charges of an element differed by 0.01 e in the median, and by about 0.3 e at most, in perchlorates, where our DFT code's match a calculation with all the electrons."}, "notes": ["Sites are numbered by element in the order of the structure's list, and are given only where an element's atoms differ by 0.05 e or more.", "A Bader charge is not an oxidation state: in a salt it's usually smaller, and in an alloy it also counts how the atoms share the space.", "Our own script averages the atoms' charges, and gives any maximum of the density on a bond between two like atoms of a non-metal or metalloid to those atoms.", "The remaining notes are on the crystal's structure and ground state.", "In a crystal of molecules, the gap in r²SCAN+rVV10 was typically 35 to 45% narrower than by G₀W₀ in our tests."], "values": {"mean_charges_e": {"C": 0.1, "H": 0.13, "O": -1.29, "N": -1.19, "Br": -0.1}, "charges_of_unlike_sites_e": {"C1": -0.05, "C2": -0.04, "C3": -0.05, "C4": -0.04, "C5": -0.03, "C6": 0.34, "C7": -0.05, "C8": -0.04, "C9": -0.06, "C10": -0.04, "C11": -0.03, "C12": 1.74, "C13": 0.0, "C14": -0.01, "C15": 0.04, "C16": -0.13, "H1": 0.04, "H2": 0.05, "H3": 0.04, "H4": 0.04, "H5": 0.05, "H6": 0.03, "H7": 0.04, "H8": 0.06, "H9": 0.05, "H10": 0.1, "H11": 0.07, "H12": 0.05, "H13": 0.05, "H14": 0.52, "H15": 0.51, "H16": 0.5, "H17": 0.08, "H18": 0.05}, "mean_basin_volumes_Å3": {"C": 10.2, "H": 5.8, "O": 17.4, "N": 13.0, "Br": 35.1}}, "structure": {"cell": {"a": 8.898, "b": 5.964, "c": 13.628, "beta": 99.42}, "sites": [["C", "2a", 0.0066, 0, 0.2178], ["C", "2a", 0.046, 0.8568, 0.2981], ["C", "2a", 0.0875, 0.1981, 0.2121], ["C", "2a", 0.0925, 0.8266, 0.5412], ["C", "2a", 0.1646, 0.9114, 0.3746], ["C", "2a", 0.1902, 0.7602, 0.4641], ["C", "2a", 0.2082, 0.252, 0.2868], ["C", "2a", 0.2284, 0.5761, 0.0468], ["C", "2a", 0.2455, 0.1097, 0.3683], ["C", "2a", 0.2938, 0.3748, 0.0242], ["C", "2a", 0.3101, 0.7236, 0.1144], ["C", "2a", 0.4207, 0.252, 0.6597], ["C", "2a", 0.4418, 0.3227, 0.0686], ["C", "2a", 0.4545, 0.336, 0.7673], ["C", "2a", 0.4589, 0.6764, 0.1602], ["C", "2a", 0.4787, 0.9742, 0.8652], ["H", "2a", 0.027, 0.3297, 0.4935], ["H", "2a", 0.0175, 0.2025, 0.6976], ["H", "2a", 0.0575, 0.3103, 0.1495], ["H", "2a", 0.0876, 0.4572, 0.8402], ["H", "2a", 0.1062, 0.7063, 0.6024], ["H", "2a", 0.1253, 0.9935, 0.5702], ["H", "2a", 0.1133, 0.6186, 0.0121], ["H", "2a", 0.1627, 0.5888, 0.4392], ["H", "2a", 0.2314, 0.2562, 0.9725], ["H", "2a", 0.2737, 0.4041, 0.2825], ["H", "2a", 0.2587, 0.8798, 0.1327], ["H", "2a", 0.3347, 0.159, 0.4286], ["H", "2a", 0.3457, 0.383, 0.7889], ["H", "2a", 0.3576, 0.6188, 0.5643], ["H", "2a", 0.3928, 0.8962, 0.5511], ["H", "2a", 0.4208, 0.7044, 0.4617], ["H", "2a", 0.4949, 0.1674, 0.0514], ["H", "2a", 0.4806, 0.9917, 0.2345], ["O", "2a", 0.3231, 0.3574, 0.6006], ["O", "2a", 0.4968, 0.0877, 0.635], ["N", "2a", 0.3524, 0.7506, 0.5134], ["Br", "2a", 0.274, 0.9007, 0.8093]], "relaxed_in": "r²SCAN+rVV10", "starting_structure": "a measured one from the Crystallography Open Database"}, "ground_state": {"method": "r²SCAN+rVV10", "program": "our DFT code", "energy_above_hull_meV_per_atom": 166, "magnetic_order": "none"}, "run_times": {"this_property": ["Our DFT code, r²SCAN+rVV10 single point with Bader charges (76 atoms, 60 k-points): 73 s on 16 vCPUs (Intel Xeon)."]}}